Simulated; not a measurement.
{"formula": "SbClF10", "space_group": "Pbcm", "property": "electric field gradients and quadrupole couplings", "method": {"name": "r²SCAN+rVV10", "program": "dft", "known_error": "In our tests on 74 crystals, 83 quadrupole couplings of various elements lay typically 10% from the measured ones, and within 25% four times in five, though small ones can be far off."}, "notes": ["The gradients are for atoms at rest. Vzz is the tensor's principal value of largest size. A coupling is the size of eQVzz/h, for the isotope's tabulated quadrupole moment Q (Stone, IAEA, INDC(NDS)-0833, 2021). A site's number counts its element's sites in the structure's order.", "Spin–orbit coupling is left out, which can move the gradients at and beside Sb. In our tests it moved some heavy elements' by next to nothing, and Bi's in Bi₂Se₃ by over half.", "The remaining notes are on the crystal's structure and ground state.", "In a crystal of molecules, the gap in r²SCAN+rVV10 was typically 35 to 45% narrower than by G₀W₀ in our tests."], "values": {"sites": {"Sb": {"Vzz_1e21_V_per_m2": -5.62, "asymmetry": 0.21, "isotope": "121Sb", "quadrupole_coupling_size_MHz": 73.8, "highest_NQR_line_MHz": 22.0}, "Cl": {"Vzz_1e21_V_per_m2": -20.3, "asymmetry": 0.43, "Vzz_axis": "along b", "isotope": "35Cl", "quadrupole_coupling_size_MHz": 40.1, "highest_NQR_line_MHz": 20.6}, "F1": {"Vzz_1e21_V_per_m2": 15.9, "asymmetry": 0.04}, "F2": {"Vzz_1e21_V_per_m2": 17.2, "asymmetry": 0.06}, "F3": {"Vzz_1e21_V_per_m2": 37.9, "asymmetry": 0.18}, "F4": {"Vzz_1e21_V_per_m2": 17.8, "asymmetry": 0.02}, "F5": {"Vzz_1e21_V_per_m2": 15.7, "asymmetry": 0.01}, "F6": {"Vzz_1e21_V_per_m2": 38.2, "asymmetry": 0.17}, "F7": {"Vzz_1e21_V_per_m2": 16.3, "asymmetry": 0.02}, "F8": {"Vzz_1e21_V_per_m2": 27.9, "asymmetry": 0.1}}}, "structure": {"cell": {"a": 5.893, "b": 15.046, "c": 7.707}, "sites": [["Sb", "4d", 0.097, 0.143, 0.25], ["Cl", "4d", 0.4068, 0.8439, 0.25], ["F", "4d", 0.1021, 0.5453, 0.25], ["F", "4d", 0.1565, 0.7238, 0.25], ["F", "4d", 0.1925, 0.9044, 0.25], ["F", "4d", 0.2948, 0.2448, 0.25], ["F", "4d", 0.355, 0.0693, 0.25], ["F", "4d", 0.4057, 0.4168, 0.25], ["F", "8e", 0.0946, 0.1468, 0.0064], ["F", "8e", 0.4059, 0.6513, 0.5359]], "relaxed_in": "r²SCAN+rVV10", "starting_structure": "a calculated one from the Materials Project"}, "ground_state": {"method": "r²SCAN+rVV10", "program": "dft", "energy_above_hull_meV_per_atom": 0, "magnetic_order": "none"}, "notes_on_the_results": {"notes": ["By Löwdin's projections, Cl's p orbital along the axis of Vzz holds 1.19 electrons, and the two across it 0.91 each on average. These counts move charge from anions to cations, so they compare only between sites with like neighbours, and to about 0.03 electron. In our tests such counts followed large changes of a gradient, but not always those of about 10%."]}, "run_times": {"this_property": ["r²SCAN+rVV10 single point with electric field gradients (48 atoms, 60 k-points): 24 s on 16 vCPUs (Intel Xeon).", "r²SCAN+rVV10 single point (48 atoms, 60 k-points): 44 s on 16 vCPUs (Intel Xeon).", "Together these used 18 vCPU-minutes."]}}